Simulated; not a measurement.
{"formula": "RhPd2AgIn4", "space_group": "R-3m", "property": "relaxed structure and formation energy", "method": {"name": "r²SCAN", "program": "dft", "known_error": "On alloys and other crystals with few anions or none in our tests, it missed measured formation enthalpies by 0.05 eV per atom and volumes by 1.5% on average. Its competing phases and elements may have used any of our builds. Put on one zero, their energies agreed within 0.13 meV per atom in nine of ten, but about one magnetic run in fifty ended in another state."}, "notes": ["A learned potential took the relaxation's first steps, and DFT finished it. No distortion of lower symmetry was looked for, except any that an order of spins or orbitals brings, so the crystal may be unstable against one.", "The hull is built from a list of measured and predicted phases of these elements, in the same method. Most of those were relaxed by a learned potential and then loosely by DFT, which in a few left the potential's cell as it was.", "In our tests the cohesive energies of 22 transition metals missed by 0.4 eV per atom on average, and a compound carries its elements' errors in proportion.", "The states at the Fermi level are averaged over about 0.1 eV.", "A label such as In1 counts that element's sites, in the structure's order.", "Our list of phases has no other structure of this formula, so none was compared."], "values": {"formation_energy_eV_per_atom": -0.392, "energy_above_hull_meV_per_atom": 84, "cohesive_energy_eV_per_atom": 3.66, "band_gap_eV": 0.0, "states_at_fermi_level_per_eV_per_atom": 0.42, "unenhanced_sommerfeld_coefficient_mJ_per_K2_per_mol_of_atoms": 0.98, "density_g_per_cm3": 10.34, "volume_Å3_per_atom": 17.72, "magnetic_order": "none", "dimensions_of_bonding": 3, "is_polar": false, "nearest_neighbours_Å": {"Rh–In": 2.75, "Pd–In": 2.79, "Ag–In": 2.88}, "neighbours": {"Rh": "8 In (2 at 2.75 and 6 at 2.81 Å) [cube]", "Pd": "8 In at 2.79 to 2.91 Å and 3 Ag at 3.24 Å", "Ag": "8 In (6 at 2.88 and 2 at 2.95 Å) and 6 Pd at 3.24 Å", "In1": "1 Rh at 2.75 Å, 4 Pd (3 at 2.79 and 1 at 2.85 Å), 3 Ag at 2.88 Å and 6 In (3 at 3.30 and 3 at 3.39 Å)", "In2": "3 Rh at 2.81 Å, 4 Pd (1 at 2.82 and 3 at 2.91 Å), 1 Ag at 2.95 Å and 6 In (3 at 3.16 and 3 at 3.30 Å)"}, "shortest_distances_of_other_pairs_Å": {"Rh–Pd": 3.33}, "lowest_mixture_of_other_formulas": [{"formula": "Pd2In3", "space_group": "P-3m1", "share_of_atoms": 0.625, "formation_energy_eV_per_atom": -0.556, "structure_is_from": "the Materials Project"}, {"formula": "RhIn", "space_group": "Pm-3m", "share_of_atoms": 0.25, "formation_energy_eV_per_atom": -0.515, "structure_is_from": "the Materials Project"}, {"formula": "Ag", "share_of_atoms": 0.125}], "energy_above_that_mixture_meV_per_atom": 84}, "structure": {"cell": {"a": 4.646, "c": 22.753}, "sites": [["Rh", "3a", 0, 0, 0], ["Pd", "6c", 0, 0, 0.2464], ["Ag", "3b", 0, 0, 0.5], ["In", "6c", 0, 0, 0.121], ["In", "6c", 0, 0, 0.3702]], "relaxed_in": "r²SCAN", "before_relaxation": {"source": "a calculated one from the Alexandria database", "space_group": "R-3m", "cell": {"a": 4.696, "c": 22.961}, "sites": [["Rh", "3a", 0, 0, 0], ["Pd", "6c", 0, 0, 0.2471], ["Ag", "3b", 0, 0, 0.5], ["In", "6c", 0, 0, 0.1212], ["In", "6c", 0, 0, 0.3705]]}}, "notes_on_the_results": {"notes": ["The formation energy is relative to fcc Rh, fcc Pd (ferromagnetic in r²SCAN, unlike the real metal; the moments lower that metal by about 10 meV per Pd atom), fcc Ag and tetragonal In.", "No lower state came from starting with parallel or opposed spins."]}, "run_times": {"relaxation_and_ground_state": ["The learned potential PET-MAD, first guess at the structure, which DFT may not use (8 atoms): 9 s on 4 vCPUs (Intel Xeon).", "r²SCAN single point, 7 runs: from 4 s (8 atoms, 256 k-points, light settings) to 24 s (16 atoms, 128 k-points, spin-polarised, light settings) on 4 vCPUs (AMD EPYC), summing to 81 s.", "r²SCAN single point, 2 runs (16 atoms, 128 k-points, spin-polarised, light settings): 15 to 16 s each on 16 vCPUs (AMD EPYC).", "r²SCAN relaxation (8 atoms, 256 k-points, 5 steps): 11 s on 4 vCPUs (AMD EPYC).", "r²SCAN single point with band energies (8 atoms, 338 k-points, bands at 154 k-points): 26 s on 4 vCPUs (AMD EPYC).", "Together these used 17 vCPU-minutes."]}}